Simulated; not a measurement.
{"formula": "GdMoO4", "space_group": "I4_1/amd", "property": "electronic permittivity and Born charges", "method": {"name": "HSE06 perturbation theory, with the ions held, on the structure from r²SCAN+U (U = 2.7 eV on Mo), in its magnetic order and averaged over that order's domains", "program": "dft", "known_error": "In our tests of HSE06 on 15 magnetic insulators, beside four in which it gave no value or didn't finish, the electronic permittivity was typically 6% from the measured one, and no crystal's mean error was much over 10%, except in two compounds of Eu, whose values were 20 and 51% too high, but no tested crystal had a moment on a 4d or 5d metal."}, "notes": ["The indices and the reflectance, at normal incidence, hold well below the gap and above the vibrations, and the polarisability is by Clausius and Mossotti's relation. A single permittivity is a mean over directions, and the single index and the reflectance follow from the mean electronic permittivity. The principal indices are listed lowest first, and the birefringence is their spread.", "Tensors have x along a and y in the plane of a and b, and a Born tensor is that of the atom at its site's listed position, with a row for each direction of the field.", "The remaining notes are on the crystal's structure and ground state.", "The gap in r²SCAN+U may be too narrow, but a U on Mo or W can also open a gap in a crystal that is really a metal.", "r²SCAN+U can choose the wrong magnetic order, or give one to a crystal that really has none."], "caution": "Some of these results are doubtful; see the notes after them.", "structure": {"origin_choice": 2, "cell": {"a": 7.276, "c": 6.691}, "sites": [["Gd", "4a", 0, 0.75, 0.125], ["Mo", "4b", 0, 0.25, 0.375], ["O", "16h", 0, 0.0654, 0.189]], "relaxed_in": "r²SCAN+U (U = 2.7 eV on Mo)", "starting_structure": "a guess, made by putting other elements into another crystal's structure, and relaxing or resizing it with learned potentials"}, "values": {"electronic_permittivity": 3.99, "refractive_index": 2.0, "principal_refractive_indices": [1.937, 1.937, 2.112], "birefringence": 0.176, "reflectance_below_the_gap": 0.111, "electronic_polarisability_Å3_per_formula_unit": 10.6, "electronic_permittivity_tensor": [[3.75, 0, 0], [0, 3.75, 0], [0, 0, 4.46]], "born_charges_e": [{"site": "Gd", "mean": 4.51, "tensor": [[4.38, 0, 0], [0, 4.38, 0], [0, 0, 4.78]]}, {"site": "Mo", "mean": 4.5, "tensor": [[4.22, 0, 0], [0, 4.22, 0], [0, 0, 5.05]]}, {"site": "O", "mean": -2.25, "tensor": [[-1.03, 0, 0], [0, -3.27, -1.19], [0, -1.07, -2.46]]}]}, "ground_state": {"method": "r²SCAN+U", "program": "dft", "energy_above_hull_meV_per_atom": 116, "magnetic_order": "antiferromagnetic"}, "notes_on_the_results": {"notes": ["Where the gap without exact exchange is narrow or closed, as it is here, HSE06's electronic permittivity can be far off.", "The structure's stability wasn't tested in HSE06. In r²SCAN+U a vibration at Γ is imaginary, at 327i cm⁻¹."]}, "run_times": {"this_property": ["HSE06 single point (24 atoms, 36 k-points, spin-polarised): 7.7 min on 16 vCPUs (AMD EPYC).", "HSE06 DFPT permittivity and Born charges with their ground state (24 atoms, 36 k-points, further k-points of its own for the field's response, spin-polarised): 7.2 min on 32 vCPUs (AMD EPYC).", "Together these used 5.9 vCPU-hours."]}}